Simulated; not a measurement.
{"series": "The ions of RhFX, in the gas", "what_changes": "the ligand X", "about": "These values are gathered from the members' own records, and the series may have further members that aren't given here. A pair of members is compared in the methods that have both. The methods disagree on it if two put it in opposite orders, each by more than any stated margin, and it's otherwise too close to tell if one is within that margin. Signs are counted likewise. A percentage is null where the mean size is within the margin. Agreement between methods doesn't show that they're right.", "quantities": [{"quantity": "the vertical ionisation energy, in eV", "methods_and_checks": ["Single points in PySCF, in a triple-zeta basis with diffuse functions (quadruple zeta for CCSD(T)), on ωB97X-D3(BJ) structures, with a shared spin–orbit shift and, unless the value is vertical, zero-point energy. A member may never have been made. The check that follows covers only the members that are marked as within it. On 24 measured vertical ionisation energies of transition metals' compounds (d⁰ and d¹⁰ halides and oxides, metallocenes and two carbonyls), ωB97M-V is off by a mean of 0.22 eV (2.3%), which passes the limit of 5% that was set beforehand, as do its trends."], "members": [{"member": "RhMeF (X = Me)", "note": "In the reference determinant of B2GP-PLYP-D3(BJ), RhMeF⁺ at the neutral's structure is a mixture of spins (⟨S²⟩ is 2.19, against 2.00 for a pure triplet), which makes B2GP-PLYP-D3(BJ) less sure.", "ωB97M-V": 9.07, "PBE0-D3(BJ)": 8.97, "r²SCAN-D4": 8.81, "B2GP-PLYP-D3(BJ)": 9.19, "CCSD(T)": 9.05}, {"member": "RhF2 (X = F)", "ωB97M-V": 11.05, "PBE0-D3(BJ)": 10.96, "r²SCAN-D4": 10.67, "B2GP-PLYP-D3(BJ)": 10.99, "CCSD(T)": 11.04}, {"member": "RhFCl (X = Cl)", "ωB97M-V": 10.81, "PBE0-D3(BJ)": 10.46, "r²SCAN-D4": 10.03, "B2GP-PLYP-D3(BJ)": 10.47, "CCSD(T)": 10.57}, {"member": "RhF(NH2) (X = NH2, amido)", "note": "In ωB97M-V, RhF(NH2)⁺ at the neutral's structure is a mixture of spins (⟨S²⟩ is 2.60, against 2.00 for a pure triplet), and no energy is corrected for that. The doublet of RhF(NH2) lies too close to its quartet to be sure of its spin.", "ωB97M-V": 9.3, "PBE0-D3(BJ)": 9.23, "r²SCAN-D4": 9.07, "B2GP-PLYP-D3(BJ)": 9.42, "CCSD(T)": 9.3}, {"member": "RhF(OH) (X = OH, hydroxo)", "note": "In the reference determinant of CCSD(T), RhF(OH)⁺ at the neutral's structure is a mixture of spins (⟨S²⟩ is 2.28, against 2.00 for a pure triplet), which makes CCSD(T) and B2GP-PLYP-D3(BJ) less sure.", "ωB97M-V": 10.15, "PBE0-D3(BJ)": 10.04, "r²SCAN-D4": 9.75, "B2GP-PLYP-D3(BJ)": 10.54, "CCSD(T)": 10.2}], "agreement": {"margin": 0.05, "all methods": {"on_each_member's_sign": {"agree": 5, "disagree": 0}, "on_each_pair's_order": {"agree": 9, "disagree": 1}}, "PBE0-D3(BJ) against ωB97M-V": {"on_each_member's_sign": {"agree": 5, "disagree": 0}, "on_each_pair's_order": {"agree": 10, "disagree": 0}, "mean_difference": -0.144, "mean_absolute_difference_as_percent_of_the_mean_size": 1.4, "mean_absolute_difference_in_changes_between_members_as_percent_of_their_mean_size": 10.6}, "r²SCAN-D4 against ωB97M-V": {"on_each_member's_sign": {"agree": 5, "disagree": 0}, "on_each_pair's_order": {"agree": 10, "disagree": 0}, "mean_difference": -0.41, "mean_absolute_difference_as_percent_of_the_mean_size": 4.1, "mean_absolute_difference_in_changes_between_members_as_percent_of_their_mean_size": 22.7}, "B2GP-PLYP-D3(BJ) against ωB97M-V": {"on_each_member's_sign": {"agree": 5, "disagree": 0}, "on_each_pair's_order": {"agree": 9, "disagree": 1}, "mean_difference": 0.046, "mean_absolute_difference_as_percent_of_the_mean_size": 2.0, "mean_absolute_difference_in_changes_between_members_as_percent_of_their_mean_size": 30.0}, "CCSD(T) against ωB97M-V": {"on_each_member's_sign": {"agree": 5, "disagree": 0}, "on_each_pair's_order": {"agree": 10, "disagree": 0}, "mean_difference": -0.044, "mean_absolute_difference_as_percent_of_the_mean_size": 0.6, "mean_absolute_difference_in_changes_between_members_as_percent_of_their_mean_size": 11.0}}}, {"quantity": "the adiabatic ionisation energy, in eV", "methods_and_checks": ["Single points in PySCF, in a triple-zeta basis with diffuse functions (quadruple zeta for CCSD(T)), on ωB97X-D3(BJ) structures, with a shared spin–orbit shift and, unless the value is vertical, zero-point energy. A member may never have been made. Each ion has the lowest form that any start reached. Other isomers weren't searched for, and may lie lower. The check that follows covers only the members that are marked as within it. On 23 measured adiabatic ionisation energies of transition metals' compounds (small oxides, carbonyls, Cp compounds and three monofluorides), ωB97M-V is off by a mean of 0.22 eV (2.9%), which passes the limit of 5% that was set beforehand, as do its trends."], "members": [{"member": "RhMeF (X = Me)", "ωB97M-V": 8.95, "PBE0-D3(BJ)": 8.82, "r²SCAN-D4": 8.67, "B2GP-PLYP-D3(BJ)": 9.0, "CCSD(T)": 8.89}, {"member": "RhF2 (X = F)", "ωB97M-V": 10.78, "PBE0-D3(BJ)": 10.69, "r²SCAN-D4": 10.5, "B2GP-PLYP-D3(BJ)": 10.76, "CCSD(T)": 10.82}, {"member": "RhFCl (X = Cl)", "note": "The methods disagree on the spin of RhFCl⁺: the quintet is lower in r²SCAN-D4, by up to 0.16 eV. The relaxed RhFCl⁺ is taken as the triplet in every method. In r²SCAN-D4 the adiabatic ionisation energy is above the vertical one, by up to 0.17 eV in electronic energy, which a method's own lowest structures and states couldn't give. These are single points on ωB97X-D3(BJ)'s, so at least one of the two values is poor there.", "ωB97M-V": 10.59, "PBE0-D3(BJ)": 10.44, "r²SCAN-D4": 10.23, "B2GP-PLYP-D3(BJ)": 10.44, "CCSD(T)": 10.55}, {"member": "RhF(NH2) (X = NH2, amido)", "note": "The doublet of RhF(NH2) lies too close to its quartet to be sure of its spin. The singlet of RhF(NH2)⁺ lies too close to its triplet to be sure of its spin. Its own record has more doubts.", "ωB97M-V": 9.16, "PBE0-D3(BJ)": 9.04, "r²SCAN-D4": 8.83, "B2GP-PLYP-D3(BJ)": 9.25, "CCSD(T)": 9.09}, {"member": "RhF(OH) (X = OH, hydroxo)", "ωB97M-V": 9.92, "PBE0-D3(BJ)": 9.82, "r²SCAN-D4": 9.64, "B2GP-PLYP-D3(BJ)": 9.87, "CCSD(T)": 9.95}], "agreement": {"margin": 0.05, "all methods": {"on_each_member's_sign": {"agree": 5, "disagree": 0}, "on_each_pair's_order": {"agree": 10, "disagree": 0}}, "PBE0-D3(BJ) against ωB97M-V": {"on_each_member's_sign": {"agree": 5, "disagree": 0}, "on_each_pair's_order": {"agree": 10, "disagree": 0}, "mean_difference": -0.118, "mean_absolute_difference_as_percent_of_the_mean_size": 1.2, "mean_absolute_difference_in_changes_between_members_as_percent_of_their_mean_size": 2.9}, "r²SCAN-D4 against ωB97M-V": {"on_each_member's_sign": {"agree": 5, "disagree": 0}, "on_each_pair's_order": {"agree": 10, "disagree": 0}, "mean_difference": -0.306, "mean_absolute_difference_as_percent_of_the_mean_size": 3.1, "mean_absolute_difference_in_changes_between_members_as_percent_of_their_mean_size": 4.1}, "B2GP-PLYP-D3(BJ) against ωB97M-V": {"on_each_member's_sign": {"agree": 5, "disagree": 0}, "on_each_pair's_order": {"agree": 10, "disagree": 0}, "mean_difference": -0.016, "mean_absolute_difference_as_percent_of_the_mean_size": 0.7, "mean_absolute_difference_in_changes_between_members_as_percent_of_their_mean_size": 11.4}, "CCSD(T) against ωB97M-V": {"on_each_member's_sign": {"agree": 5, "disagree": 0}, "on_each_pair's_order": {"agree": 10, "disagree": 0}, "mean_difference": -0.02, "mean_absolute_difference_as_percent_of_the_mean_size": 0.5, "mean_absolute_difference_in_changes_between_members_as_percent_of_their_mean_size": 6.1}}}, {"quantity": "the adiabatic electron affinity, in eV", "methods_and_checks": ["Single points in PySCF, in a triple-zeta basis with diffuse functions (quadruple zeta for CCSD(T)), on ωB97X-D3(BJ) structures, with a shared spin–orbit shift and, unless the value is vertical, zero-point energy. A member may never have been made. Each ion has the lowest form that any start reached. Other isomers weren't searched for, and may lie lower. The check that follows covers only the members that are marked as within it. On 36 measured adiabatic electron affinities of transition metals' compounds (mostly oxides and carbonyls, with only two halides), ωB97M-V is off by a mean of 0.20 eV (9.8%), which passes the limit of 12% that was set beforehand, as do its trends."], "members": [{"member": "RhMeF (X = Me)", "ωB97M-V": 2.02, "PBE0-D3(BJ)": 1.95, "r²SCAN-D4": 1.98, "B2GP-PLYP-D3(BJ)": 2.08, "CCSD(T)": 2.15}, {"member": "RhF2 (X = F)", "ωB97M-V": 2.51, "PBE0-D3(BJ)": 2.42, "r²SCAN-D4": 2.56, "B2GP-PLYP-D3(BJ)": 2.64, "CCSD(T)": 2.66}, {"member": "RhFCl (X = Cl)", "ωB97M-V": 2.94, "PBE0-D3(BJ)": 2.8, "r²SCAN-D4": 2.9, "B2GP-PLYP-D3(BJ)": 3.01, "CCSD(T)": 3.01}, {"member": "RhF(NH2) (X = NH2, amido)", "note": "The doublet of RhF(NH2) lies too close to its quartet to be sure of its spin.", "ωB97M-V": 1.97, "PBE0-D3(BJ)": 1.85, "r²SCAN-D4": 1.94, "B2GP-PLYP-D3(BJ)": 2.1, "CCSD(T)": 2.14}, {"member": "RhF(OH) (X = OH, hydroxo)", "ωB97M-V": 2.2, "PBE0-D3(BJ)": 2.11, "r²SCAN-D4": 2.24, "B2GP-PLYP-D3(BJ)": 2.32, "CCSD(T)": 2.38}], "agreement": {"margin": 0.05, "all methods": {"on_each_member's_sign": {"agree": 5, "disagree": 0}, "on_each_pair's_order": {"agree": 9, "disagree": 0, "too_close_to_tell": 1}}, "PBE0-D3(BJ) against ωB97M-V": {"on_each_member's_sign": {"agree": 5, "disagree": 0}, "on_each_pair's_order": {"agree": 9, "disagree": 0, "too_close_to_tell": 1}, "mean_difference": -0.102, "mean_absolute_difference_as_percent_of_the_mean_size": 4.4, "mean_absolute_difference_in_changes_between_members_as_percent_of_their_mean_size": 7.0}, "r²SCAN-D4 against ωB97M-V": {"on_each_member's_sign": {"agree": 5, "disagree": 0}, "on_each_pair's_order": {"agree": 9, "disagree": 0, "too_close_to_tell": 1}, "mean_difference": -0.004, "mean_absolute_difference_as_percent_of_the_mean_size": 1.7, "mean_absolute_difference_in_changes_between_members_as_percent_of_their_mean_size": 10.7}, "B2GP-PLYP-D3(BJ) against ωB97M-V": {"on_each_member's_sign": {"agree": 5, "disagree": 0}, "on_each_pair's_order": {"agree": 9, "disagree": 0, "too_close_to_tell": 1}, "mean_difference": 0.102, "mean_absolute_difference_as_percent_of_the_mean_size": 4.4, "mean_absolute_difference_in_changes_between_members_as_percent_of_their_mean_size": 8.2}, "CCSD(T) against ωB97M-V": {"on_each_member's_sign": {"agree": 5, "disagree": 0}, "on_each_pair's_order": {"agree": 9, "disagree": 0, "too_close_to_tell": 1}, "mean_difference": 0.14, "mean_absolute_difference_as_percent_of_the_mean_size": 6.0, "mean_absolute_difference_in_changes_between_members_as_percent_of_their_mean_size": 10.7}}}, {"quantity": "the peak of the total cross section for ionisation by electrons, in Å²", "methods_and_checks": ["The binary-encounter-Bethe (BEB) model, on PySCF's Hartree–Fock orbitals with its threshold moved to DFT's ionisation energy, or on G₀W₀'s levels from ωB97X-D3(BJ). Both have core potentials beyond Ne. On 1 measured peak cross section of a transition metal's compound, BEB on Hartree–Fock's levels is off by 0.30 Å² (2.0%), but that is too few to judge."], "members": [{"member": "RhMeF (X = Me)", "BEB on Hartree–Fock's levels": 9.21, "BEB on G₀W₀'s levels": 11.2}, {"member": "RhF2 (X = F)", "BEB on Hartree–Fock's levels": 6.24, "BEB on G₀W₀'s levels": 7.81}, {"member": "RhFCl (X = Cl)", "BEB on Hartree–Fock's levels": 8.47, "BEB on G₀W₀'s levels": 9.9}, {"member": "RhF(NH2) (X = NH2, amido)", "note": "The doublet of RhF(NH2) lies too close to its quartet to be sure of its spin.", "BEB on Hartree–Fock's levels": 8.13, "BEB on G₀W₀'s levels": 10.2}, {"member": "RhF(OH) (X = OH, hydroxo)", "BEB on Hartree–Fock's levels": 7.24, "BEB on G₀W₀'s levels": 9.08}], "agreement": {"BEB on G₀W₀'s levels against BEB on Hartree–Fock's levels": {"on_each_member's_sign": {"agree": 5, "disagree": 0}, "on_each_pair's_order": {"agree": 9, "disagree": 1}, "mean_difference": 1.78, "mean_absolute_difference_as_percent_of_the_mean_size": 22.7, "mean_absolute_difference_in_changes_between_members_as_percent_of_their_mean_size": 23.7}}}, {"quantity": "the mean static electronic polarisability, in Å³", "methods_and_checks": ["ωB97M-V without its VV10 term, in PySCF, with all electrons in x2c-TZVPPall and diffuse functions. The polarisability is the electronic part alone, from the dipole in small static fields. The check that follows covers only the members that are marked as within it. On 16 measured polarisabilities (of hydrides, halides, three metallocenes and OsO4), ωB97M-V is off by a mean of 0.31 Å³ (3.6%), which passes the limit of 6% that was set beforehand, as do its trends."], "members": [{"member": "RhMeF (X = Me)", "ωB97M-V": 7.25}, {"member": "RhF2 (X = F)", "ωB97M-V": 4.5}, {"member": "RhFCl (X = Cl)", "ωB97M-V": 7.0}, {"member": "RhF(NH2) (X = NH2, amido)", "note": "The doublet of RhF(NH2) lies too close to its quartet to be sure of its spin.", "ωB97M-V": 7.02}, {"member": "RhF(OH) (X = OH, hydroxo)", "ωB97M-V": 5.58}]}]}